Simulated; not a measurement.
{"material": "amorphous SiO₂/largely crystalline HfO₂ with an oxide layer of 50% Nb and 50% P", "family": "dipole layers between amorphous silica and largely crystalline hafnia", "design": {"dopant": "P", "codopant": "Nb", "share": 50}, "added_cations_1e14_per_cm2": {"Nb": 3.63, "P": 3.63}, "method": "Learned potentials made this structure. NEP89 quenched the two films, and PET-MAD relaxed them, and then, with every mass set to 25 u, melted the middle of the stack at 5000 K, held it at 3200 K for 4.5 ps, cooled it to 1400 K in 9 ps and then to 100 K, and relaxed it. r²SCAN at 500 eV (PAW, Γ point, dipole correction) then relaxed it for up to 12 steps, towards 0.12 eV/Å. Atoms tagged 0 stayed where the potentials put them, and those tagged 2 moved as one body. The undoped stacks' and crystalline oxides' values were calculated beforehand in the DFT code, with the same PAW files. A threshold shift is the vacuum step of a blank, which is the same stack with a layer of HfO₂, less this stack's. In trials with P alone, no chain of bonds joined the silica to the hafnia in 3 of 16 cells. The shift of such a cell is that of two separate faces with the oxide between them, and not of a bonded gate stack.", "check_against_measurements": "This method missed its check: for six elements, differences between mean shifts were 0.32 V off, where 0.25 was allowed and predicting no change gives 0.44. That supports a large change's direction, and not its size. The other quantities are unchecked. No measured shift was compared for Nb. No measured shift was compared for P.", "limits": "There is no silicon channel, gate metal or fixed charge, and the layer was put at the interface by hand. The potentials have no explicit long-range electrostatics. PET-MAD's energies favour large dipoles more than r²SCAN's do, so it probably exaggerates differences between layers. The slab's free faces can set its gap. The melt's height is fixed by an assumed volume for each oxide, which the added thickness mostly repeats.", "note": "This is one small glass. Its step scatters from glass to glass by 0.6 to 1.2 V, depending on the layer, so only the mean of many is a prediction. A state's shares are as the DFT code divides it among the atoms, and another division would give other shares.", "zero_of_the_shifts": "The blank only adds HfO₂ to HfO₂, which should shift nothing, yet its vacuum step lies 0.26 ± 0.05 V from that of the stack with no layer, for an unknown cause. So the zero of these shifts is unsure by about that much, and those from the blank were mostly more negative than the measured ones.", "threshold_shift_of_all_cells_V": {"mean": -0.368, "standard_error": 0.099, "cells": 125, "mean_from_the_stack_with_no_layer": -0.098}, "r2SCAN": {"vacuum_step_hafnia_less_silica_eV": -1.806, "slab_gap_eV": 2.705, "highest_filled_state_shares": {"O": 0.93, "Si": 0.0, "Hf": 0.01, "Nb": 0.01, "P": 0.05}, "lowest_empty_state_shares": {"O": 0.32, "Si": 0.0, "Hf": 0.03, "Nb": 0.64, "P": 0.01}, "threshold_shift_V": 0.635, "largest_force_left_eV_per_angstrom": 0.097, "dopants": {"Nb": {"effective_coordination_number": 4.53, "oxygen_bond_angstrom": 1.897, "share_of_its_oxygens_on_Si": 0.0, "share_of_its_oxygens_on_Hf": 0.5}, "P": {"effective_coordination_number": 3.81, "oxygen_bond_angstrom": 1.533, "share_of_its_oxygens_on_Si": 0.27, "share_of_its_oxygens_on_Hf": 0.13}}, "Si_O_Si_bridges": 46, "oxygens_on_one_Si": 4, "O_O_bonds": 0}, "structure_from_the_learned_potentials": {"cell_angstrom": [10.5, 10.5, 30.0], "elements": "O O O O O Si Si O O O O O O O Si O O Si O O O Si Si Si Si O O Si O O O Si O Si O O O O O O O Si O O O Si O Si O O Si Si O O Si O Si O O Si Si O O O Si O Si O O Si O Si Hf Hf Hf Hf Hf O O O O Hf O O Hf O Hf Hf Hf O O O O Hf O Hf O O O O O O O O O O O O O O O Hf Hf O Hf O Hf O O O Hf O Hf O O O O Hf O Hf O Hf Hf Hf O O O O O O O O O Hf O O Nb P O O O O O O O Nb P Nb O O P O O O O O P O Nb O O O", "tags": "1110111100111110000111101000101100000110110110000100000100101100011000012121212121222121221112221112222122112112122122121111221111112122122122111111111111111111111111111111", "positions_angstrom": [[3.64, 8.528, 12.417], [2.301, 7.489, 10.355], [2.358, 4.632, 9.95], [6.349, 4.383, 5.756], [6.87, 9.013, 9.211], [3.249, 7.143, 11.631], [2.258, 4.41, 11.546], [4.687, 6.748, 11.021], [3.03, 7.819, 6.108], [0.044, 4.913, 8.487], [10.343, 0.274, 10.024], [8.857, 4.351, 12.437], [8.017, 10.336, 11.201], [6.524, 5.233, 11.844], [3.12, 10.013, 12.04], [4.617, 9.996, 6.277], [5.6, 1.878, 5.762], [1.66, 4.864, 8.543], [2.139, 3.711, 7.511], [2.652, 5.785, 12.319], [7.233, 7.739, 11.455], [7.403, 4.648, 13.036], [2.454, 8.803, 9.423], [7.954, 4.515, 6.02], [6.255, 6.534, 10.919], [3.749, 8.804, 8.457], [10.024, 2.492, 7.442], [2.183, 3.877, 5.89], [5.59, 2.554, 10.47], [4.959, 3.397, 7.836], [0.397, 9.712, 14.932], [9.748, 3.384, 11.5], [3.728, 3.622, 5.46], [8.817, 10.15, 6.157], [9.662, 0.844, 5.425], [1.021, 2.878, 5.294], [1.15, 9.013, 8.455], [6.736, 3.178, 13.521], [6.563, 6.414, 9.322], [2.187, 6.271, 7.948], [0.752, 3.883, 11.776], [4.124, 2.103, 11.135], [5.723, 0.973, 8.235], [9.329, 8.477, 9.86], [2.546, 9.991, 10.521], [6.803, 7.678, 8.307], [1.872, 5.429, 5.481], [10.202, 9.527, 8.939], [5.679, 7.827, 7.138], [4.165, 0.757, 12.05], [5.149, 3.364, 6.208], [10.038, 2.383, 5.814], [9.385, 9.998, 7.658], [8.171, 4.303, 7.636], [5.798, 0.552, 6.653], [3.525, 1.865, 9.602], [9.48, 3.697, 8.384], [8.848, 3.365, 5.274], [9.576, 1.868, 12.028], [4.233, 8.568, 6.943], [7.864, 8.889, 10.501], [9.242, 3.32, 9.944], [7.244, 10.468, 6.273], [8.555, 5.945, 5.504], [9.135, 7.288, 6.223], [3.33, 3.252, 11.946], [4.995, 2.226, 8.952], [8.223, 7.359, 7.582], [0.26, 7.228, 6.401], [1.817, 6.752, 6.436], [8.934, 8.699, 5.422], [9.533, 0.381, 11.438], [0.962, 1.361, 24.29], [5.028, 4.776, 20.543], [3.556, 3.112, 23.205], [10.394, 8.332, 20.568], [8.804, 6.612, 23.181], [3.733, 3.066, 21.063], [2.44, 4.86, 22.909], [6.588, 8.463, 18.869], [7.685, 4.862, 22.897], [2.432, 3.025, 19.444], [4.927, 3.116, 24.678], [7.369, 10.106, 24.715], [6.221, 1.36, 24.301], [9.115, 9.977, 20.936], [3.557, 6.613, 23.202], [7.791, 3.081, 19.398], [8.802, 10.111, 23.18], [2.113, 3.109, 24.726], [8.883, 1.378, 19.346], [6.932, 0.936, 14.69], [6.446, 3.022, 16.006], [6.221, 4.861, 24.298], [10.171, 3.111, 24.656], [0.966, 4.859, 24.291], [5.925, 3.933, 18.534], [1.06, 6.298, 20.336], [9.369, 5.275, 15.786], [4.966, 1.368, 22.719], [4.967, 8.362, 22.718], [7.37, 6.612, 24.712], [2.112, 6.612, 24.718], [1.114, 10.101, 20.889], [7.686, 8.361, 22.894], [10.213, 1.365, 22.7], [6.445, 10.172, 20.631], [8.676, 4.97, 19.238], [10.214, 8.365, 22.702], [6.263, 6.368, 20.205], [8.833, 3.157, 17.515], [6.223, 8.359, 24.296], [7.698, 6.743, 18.767], [7.369, 3.113, 24.714], [0.965, 8.362, 24.289], [3.866, 6.635, 21.022], [3.554, 10.115, 23.201], [4.925, 10.115, 24.673], [3.916, 8.473, 19.126], [2.111, 10.112, 24.722], [2.515, 10.09, 19.375], [1.031, 4.043, 17.974], [5.285, 1.308, 20.633], [3.878, 10.208, 21.006], [10.172, 6.613, 24.656], [4.926, 6.613, 24.678], [0.961, 3.245, 20.719], [5.345, 8.388, 20.507], [9.066, 8.168, 19.0], [2.686, 6.846, 19.246], [0.573, 1.905, 16.153], [10.149, 4.929, 20.657], [8.803, 3.112, 23.182], [10.418, 1.282, 20.614], [2.438, 1.364, 22.906], [10.214, 4.86, 22.704], [9.005, 3.142, 21.089], [2.441, 8.365, 22.908], [4.964, 4.866, 22.718], [6.48, 1.468, 18.785], [10.17, 10.117, 24.655], [7.685, 1.361, 22.903], [1.348, 1.333, 19.085], [7.983, 10.032, 18.913], [1.381, 8.415, 19.131], [7.371, 5.559, 14.384], [2.315, 4.688, 16.766], [0.756, 9.354, 13.462], [3.63, 3.291, 16.933], [1.929, 10.384, 13.111], [8.727, 7.639, 15.03], [8.717, 2.706, 14.899], [3.969, 1.576, 18.984], [1.082, 7.96, 13.188], [2.314, 10.169, 17.292], [0.678, 0.081, 16.618], [7.208, 2.45, 14.811], [9.986, 3.493, 16.224], [5.223, 0.774, 16.494], [3.416, 4.847, 19.179], [8.247, 6.342, 15.485], [2.596, 6.452, 17.204], [1.279, 4.406, 15.339], [6.31, 3.129, 20.878], [7.448, 10.264, 16.898], [5.842, 9.176, 15.162], [6.335, 10.349, 15.857], [9.113, 6.677, 21.133], [5.249, 2.419, 17.525], [7.416, 6.344, 16.816], [9.893, 10.172, 17.782], [10.059, 9.897, 12.621]]}, "structure_after_r2SCAN": {"cell_angstrom": [10.5, 10.5, 30.0], "elements": "O O O O O Si Si O O O O O O O Si O O Si O O O Si Si Si Si O O Si O O O Si O Si O O O O O O O Si O O O Si O Si O O Si Si O O Si O Si O O Si Si O O O Si O Si O O Si O Si Hf Hf Hf Hf Hf O O O O Hf O O Hf O Hf Hf Hf O O O O Hf O Hf O O O O O O O O O O O O O O O Hf Hf O Hf O Hf O O O Hf O Hf O O O O Hf O Hf O Hf Hf Hf O O O O O O O O O Hf O O Nb P O O O O O O O Nb P Nb O O P O O O O O P O Nb O O O", "tags": "1110111100111110000111101000101100000110110110000100000100101100011000012121212121222121221112221112222122112112122122121111221111112122122122111111111111111111111111111111", "positions_angstrom": [[3.666, 8.527, 12.404], [2.31, 7.484, 10.338], [2.374, 4.628, 9.942], [6.349, 4.383, 5.756], [6.866, 9.015, 9.206], [3.24, 7.143, 11.627], [2.283, 4.397, 11.533], [4.678, 6.736, 11.019], [3.03, 7.819, 6.108], [0.044, 4.913, 8.487], [10.346, 0.279, 10.012], [8.904, 4.371, 12.375], [8.007, 10.344, 11.184], [6.541, 5.212, 11.767], [3.139, 10.004, 12.022], [4.617, 9.996, 6.277], [5.6, 1.878, 5.762], [1.66, 4.864, 8.543], [2.139, 3.711, 7.511], [2.659, 5.773, 12.306], [7.215, 7.742, 11.442], [7.433, 4.625, 12.938], [2.455, 8.799, 9.415], [7.954, 4.515, 6.02], [6.243, 6.538, 10.897], [3.749, 8.804, 8.457], [10.024, 2.492, 7.442], [2.183, 3.877, 5.89], [5.603, 2.537, 10.464], [4.959, 3.397, 7.836], [0.417, 9.488, 14.84], [9.782, 3.361, 11.476], [3.728, 3.622, 5.46], [8.817, 10.15, 6.157], [9.662, 0.844, 5.425], [1.021, 2.878, 5.294], [1.15, 9.013, 8.455], [6.783, 3.136, 13.374], [6.55, 6.416, 9.306], [2.187, 6.271, 7.948], [0.792, 3.827, 11.761], [4.14, 2.1, 11.132], [5.723, 0.973, 8.235], [9.327, 8.483, 9.866], [2.561, 9.988, 10.51], [6.803, 7.678, 8.307], [1.872, 5.429, 5.481], [10.202, 9.527, 8.939], [5.679, 7.827, 7.138], [4.166, 0.761, 12.058], [5.149, 3.364, 6.208], [10.038, 2.383, 5.814], [9.385, 9.998, 7.658], [8.171, 4.303, 7.636], [5.798, 0.552, 6.653], [3.522, 1.869, 9.607], [9.48, 3.697, 8.384], [8.848, 3.365, 5.274], [9.585, 1.854, 12.022], [4.233, 8.568, 6.943], [7.858, 8.891, 10.495], [9.258, 3.288, 9.933], [7.244, 10.468, 6.273], [8.555, 5.945, 5.504], [9.135, 7.288, 6.223], [3.369, 3.259, 11.949], [4.993, 2.224, 8.948], [8.223, 7.359, 7.582], [0.26, 7.228, 6.401], [1.817, 6.752, 6.436], [8.934, 8.699, 5.422], [9.526, 0.376, 11.415], [0.971, 1.32, 24.05], [5.036, 4.722, 20.291], [3.566, 3.071, 22.965], [10.418, 8.294, 20.331], [8.814, 6.57, 22.941], [3.734, 3.027, 20.812], [2.449, 4.819, 22.669], [6.632, 8.406, 18.685], [7.694, 4.821, 22.657], [2.462, 2.983, 19.17], [4.937, 3.075, 24.438], [7.379, 10.065, 24.475], [6.231, 1.319, 24.061], [9.128, 9.918, 20.705], [3.567, 6.572, 22.962], [7.807, 3.042, 19.17], [8.812, 10.07, 22.94], [2.123, 3.068, 24.486], [8.849, 1.325, 19.176], [7.01, 0.882, 14.489], [6.535, 2.95, 15.85], [6.231, 4.82, 24.058], [10.181, 3.07, 24.416], [0.975, 4.818, 24.051], [5.923, 3.895, 18.325], [1.062, 6.269, 20.099], [9.417, 5.199, 15.645], [4.976, 1.327, 22.479], [4.976, 8.321, 22.478], [7.38, 6.571, 24.472], [2.122, 6.571, 24.478], [1.122, 10.076, 20.665], [7.695, 8.32, 22.654], [10.223, 1.324, 22.46], [6.448, 10.132, 20.412], [8.716, 4.901, 19.005], [10.224, 8.324, 22.462], [6.272, 6.321, 20.032], [8.935, 3.044, 17.333], [6.233, 8.318, 24.056], [7.753, 6.698, 18.648], [7.379, 3.072, 24.474], [0.975, 8.322, 24.049], [3.863, 6.589, 20.785], [3.564, 10.074, 22.961], [4.935, 10.074, 24.433], [3.942, 8.432, 18.895], [2.12, 10.071, 24.482], [2.532, 10.052, 19.158], [1.077, 3.991, 17.679], [5.301, 1.266, 20.404], [3.886, 10.169, 20.782], [10.182, 6.572, 24.416], [4.935, 6.572, 24.438], [0.976, 3.225, 20.435], [5.354, 8.344, 20.285], [9.123, 8.126, 18.751], [2.696, 6.814, 19.011], [0.631, 1.817, 15.864], [10.175, 4.883, 20.425], [8.812, 3.071, 22.942], [10.433, 1.252, 20.375], [2.448, 1.323, 22.666], [10.224, 4.819, 22.464], [9.023, 3.111, 20.856], [2.45, 8.324, 22.668], [4.974, 4.825, 22.478], [6.481, 1.431, 18.555], [10.179, 10.076, 24.415], [7.695, 1.32, 22.663], [1.365, 1.298, 18.861], [8.016, 9.975, 18.688], [1.41, 8.387, 18.913], [7.382, 5.507, 14.301], [2.386, 4.681, 16.501], [0.762, 9.273, 13.345], [3.632, 3.215, 16.753], [1.92, 10.338, 13.078], [8.791, 7.564, 14.916], [8.788, 2.651, 14.727], [3.987, 1.518, 18.755], [1.099, 7.908, 12.951], [2.36, 10.138, 17.079], [0.716, 0.019, 16.421], [7.29, 2.395, 14.641], [10.089, 3.433, 16.057], [5.257, 0.724, 16.243], [3.423, 4.816, 18.922], [8.296, 6.276, 15.372], [2.582, 6.442, 16.986], [1.345, 4.377, 15.09], [6.323, 3.084, 20.656], [7.464, 10.203, 16.689], [5.892, 9.131, 14.912], [6.376, 10.298, 15.621], [9.092, 6.639, 20.868], [5.27, 2.356, 17.297], [7.478, 6.281, 16.703], [9.946, 10.173, 17.628], [10.049, 9.868, 12.58]]}, "run_times": ["melt and quench of 2 cells with the learned potential PET-MAD, 64 runs (172 atoms): 2,159 to 6,848 s each on 4 vCPUs (AMD EPYC, Intel Xeon).", "r²SCAN relaxation, 127 runs (172 atoms): 137 to 785 s each on 16 vCPUs (AMD EPYC, Intel Xeon).", "HSE06 single point, 4 runs (172 atoms): 536 to 922 s each on 16 vCPUs (AMD EPYC, Intel Xeon)."]}